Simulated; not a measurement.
{"formula": "CaLa3Mn4O12", "space_group": "Pm", "property": "band gap", "method": {"name": "HSE06, without phonons or spin–orbit coupling", "program": "dft", "known_error": "In our tests HSE06 and r²SCAN disagreed on which magnets are half-metals, as on Co₂MnSi and Co₂FeSi, and we have no test of one spin's gap against measurement."}, "notes": ["HSE06 exaggerates a metal's splitting of the spins, and can make a half-metal of one that really has no such gap, or no moments.", "The calculation keeps the crystal's symmetry, so it could miss a gap that needs orbitals or charges to order, or atoms to pair.", "The remaining notes are on the crystal's structure and ground state.", "r²SCAN+U can choose the wrong magnetic order, or give one to a crystal that really has none."], "caution": "The crystal's structure or ground state is in some doubt; see the notes after the results.", "values": {"band_gap_eV": 0.0, "gap_of_one_spin_eV": 4.85, "sizes_of_the_largest_moments_within_atomic_spheres_μB": {"Mn": 3.33}}, "measured": ["Measured on La0.75Ca0.25MnO3 (alloy): ordered moment 3.5 μB (for Mn, 20 K, neutron powder diffraction)."], "structure": {"cell": {"a": 5.491, "b": 7.761, "c": 5.483, "beta": 89.89}, "sites": [["Ca", "1a", -0.0019, 0, -0.0123], ["La", "1a", 0.4842, 0, 0.4804], ["La", "1b", 0.4931, 0.5, 0.4339], ["La", "1b", 0.9851, 0.5, 0.9352], ["Mn", "2c", 0.4895, 0.2459, 0.9568], ["Mn", "2c", 0.9891, 0.2464, 0.457], ["O", "1a", 0.564, 0, 0.9517], ["O", "1a", 0.9252, 0, 0.434], ["O", "1b", 0.0503, 0.5, 0.4701], ["O", "1b", 0.4261, 0.5, 0.9573], ["O", "2c", 0.2122, 0.211, 0.7352], ["O", "2c", 0.2677, 0.2208, 0.2354], ["O", "2c", 0.7114, 0.2829, 0.6787], ["O", "2c", 0.7615, 0.2891, 0.183]], "relaxed_in": "r²SCAN+U (U = 1.7 eV on Mn)", "starting_structure": "a calculated one from the Alexandria database"}, "ground_state": {"method": "r²SCAN+U", "program": "dft", "energy_above_hull_meV_per_atom": 0, "band_gap_eV": 0.0, "magnetic_order": "ferromagnetic", "kind_of_order_is_decided_in_this_method": false}, "notes_on_the_results": {"notes": ["It is a half-metal in HSE06: the minority spin has a gap of 4.85 eV, with the Fermi level about 2.6 eV above the gap's lower edge.", "In r²SCAN+U it is a half-metal too.", "The remaining notes are on the crystal's structure and ground state.", "The ground state's Fermi level lies about 1.4 eV above a gap of about 0.3 eV, with 3 electrons between them for every 20 atoms.", "The crystal comes out as a metal with its U, which suits insulators: a U favours moments, and an order of charges or orbitals that would open a gap can be missed."]}, "run_times": {"this_property": ["HSE06 single point with band energies, 2 runs (20 atoms, 64 k-points, bands at 9 k-points, spin-polarised): 3.0 to 4.0 min each on 16 vCPUs (AMD EPYC).", "PBEsol+U single point, 6 runs (20 atoms, 12 k-points, spin-polarised): 14 to 18 s each on 4 vCPUs (AMD EPYC), summing to 99 s.", "PBEsol+U search for the lowest filling of the orbitals (20 atoms, 12 k-points, spin-polarised, light settings): 1.9 min on 4 vCPUs (AMD EPYC).", "Together these used 2.1 vCPU-hours."]}}